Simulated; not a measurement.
{"formula": "Sc2Mn4Si3C3", "space_group": "C2/c", "property": "electric field gradients and quadrupole couplings", "method": {"name": "r²SCAN", "program": "dft", "known_error": "In our tests on 74 crystals, none a known magnet or with a U, 83 quadrupole couplings lay typically 10% from the measured ones, but small ones can be far off, and in four salts with nearly degenerate d orbitals Fe's Mössbauer splittings were mostly 1.6 to 3 times too large."}, "notes": ["The gradients are for atoms at rest. Vzz is the tensor's principal value of largest size. A coupling is the size of eQVzz/h, for the isotope's tabulated quadrupole moment Q (Stone, IAEA, INDC(NDS)-0833, 2021). A site's number counts its element's sites in the structure's order.", "The gradients are those of the magnetic state, whose order, uneven filling of the orbitals or slight distortion can give a site a gradient or an asymmetry that the structure's symmetry forbids. Where it makes a site's atoms differ, the largest is given. An NQR line leaves out the hyperfine field of that order, which would split it.", "The remaining notes are on the crystal's structure and ground state.", "r²SCAN can give a metal moments that are too large, or that the real one lacks, and can choose the wrong order."], "values": {"sites": {"Sc": {"Vzz_1e21_V_per_m2": -1.03, "asymmetry": 0.17, "Vzz_axis": "towards a neighbouring C", "isotope": "45Sc", "quadrupole_coupling_size_MHz": 5.46, "highest_NQR_line_MHz": 1.17}, "Mn1": {"Vzz_1e21_V_per_m2": -1.17, "asymmetry": 0.24, "isotope": "55Mn", "quadrupole_coupling_size_MHz": 9.34, "highest_NQR_line_MHz": 2.77}, "Mn2": {"Vzz_1e21_V_per_m2": -1.21, "asymmetry": 0.24, "isotope": "55Mn", "quadrupole_coupling_size_MHz": 9.64, "highest_NQR_line_MHz": 2.86}, "Si1": {"Vzz_1e21_V_per_m2": -4.24, "asymmetry": 0.07}, "Si2": {"Vzz_1e21_V_per_m2": -4.31, "asymmetry": 0.09}, "C1": {"Vzz_1e21_V_per_m2": -0.92, "asymmetry": 0.66}, "C2": {"Vzz_1e21_V_per_m2": 0.35, "asymmetry": 0.77}}}, "structure": {"cell": {"a": 8.829, "b": 5.136, "c": 12.788, "beta": 103.64}, "sites": [["Sc", "8f", 0.0441, 0.0835, 0.8838], ["Mn", "8f", 0.1097, 0.4101, 0.0833], ["Mn", "8f", 0.2259, 0.4177, 0.417], ["Si", "4e", 0, 0.4307, 0.25], ["Si", "8f", 0.2425, 0.1583, 0.25], ["C", "4c", 0.25, 0.25, 0], ["C", "8f", 0.0869, 0.2611, 0.5]], "relaxed_in": "r²SCAN", "starting_structure": "a calculated one from the Open Quantum Materials Database"}, "ground_state": {"method": "r²SCAN", "program": "dft", "energy_above_hull_meV_per_atom": 83, "magnetic_order": "ferrimagnetic", "kind_of_order_is_decided_in_this_method": false}, "notes_on_the_results": {"notes": ["At Mn1, Mn2, Si1, Si2, C1 and C2, a coarser mesh of k-points may change the gradient by up to a quarter, or by 0.04 × 10²¹ V/m² where it is small.", "The remaining notes are on the crystal's structure and ground state.", "Its opposed Mn moments are equal, as in an antiferromagnet, and it counts as ferrimagnetic only because no symmetry relates their sites."]}, "run_times": {"this_property": ["r²SCAN single point with electric field gradients, 2 runs (24 atoms, spin-polarised): 78 s (300 k-points) and 2.8 min (672 k-points) on 16 vCPUs (AMD EPYC)."]}}